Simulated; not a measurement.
{"formula": "InP", "crystal": "InP", "space_group": "F-43m", "property": "how much a point defect lowers the lattice thermal conductivity", "of": {"defect": "Ba on In's site", "site": "4a (0, 0, 0)", "charge": -1, "unpaired_electrons": 0, "guest's_distance_from_that_site_in_r²SCAN_Å": 0.01, "masses_amu": {"Ba": 137.3, "In": 114.8}, "1e20_per_cm3_as_percent_of_the_atoms": 0.26}, "series": ["Defects on In's site in InP, at a charge of −1, as scatterers of heat", "Ba on In's site in InP, at each charge, as a scatterer of heat", "Ba on In's site in different crystals, at a charge of −1, as a scatterer of heat"], "method": {"programs": "VASP 6.6.1 for the forces, phono3py 4.13 for three-phonon scattering and the Boltzmann equation, FourPhonon 1.3 for four-phonon scattering, and our own scripts for the sum over the three lowest branches, isotope scattering (by Tamura's formula), relaxations, force constants and T-matrix", "steps": ["The defect's spin and starting structure were taken from a separate search of ours in VASP, among several structures. By that search's energies in r²SCAN+rVV10, set against HSE06's band edges, this is its stable charge for Fermi levels from 0.72 to 1.42 eV above the valence-band top, in a gap of 1.42 eV.", "It was relaxed in r²SCAN in supercells of 64 and 216 sites, and from r²SCAN's structure in HSE06 and in PBEsol in 64, each at that method's own lattice constants, in a uniform background charge. Since one k-point can distort a defect in the small supercell, r²SCAN relaxed it there with 4 symmetric ones, and the force that one alone then leaves was taken out of the other two methods' first relaxations. Its distances and stretching constants are given for the large supercell in r²SCAN, and for the small one in the other two.", "In each of those, force constants were calculated for the guest and its first neighbours, and for any far-moved or spin-bearing atoms and their neighbours, by moves of ±0.02 Å, with symmetry used for equivalent atoms. HSE06 and PBEsol take the change from the small supercell to the large one from r²SCAN. Further out, to about 12 Å, the change in the force constants comes from the defect's strain and the pure crystal's third-order constants.", "Each phonon's rate of scattering is the T-matrix's, which holds to all orders for one defect in an endless crystal (after Mingo and others, 2010). It's averaged over the defect's orientations, multiplied by the concentration, and added to the phonon's other rates. A rate that is given for a frequency is a weighted mean over the phonons within about 12% of it, each scaled to it as the fourth power (or within about 20% and as the square, for the pure crystal's). So near a sharp resonance it can be far from the rate at that very frequency. Mass and bonds interfere, so their separate parts don't add up to the whole. A resonance here is a frequency at which one scattering channel's phase shift rises through an odd multiple of π/2, where that channel scatters as strongly as it can. It may be sharp or very broad, and is counted only if the shift goes on by at least 0.1π before it falls back. The shifts are found with the crystal's spectrum smoothed over about 0.2% of its highest frequency, so a resonance that needs a sharper feature of that spectrum, such as a flat band's edge, isn't counted. In 200 tests on coarser grids of frequencies and wavevectors, 96% gave the same result within 3%. In the others the lowest resonance moved by up to 60%, or was found on only one grid.", "The pure crystal was relaxed in each method, at 0 K and with no thermal expansion. HSE06's was relaxed in r²SCAN with the hybrid's change in the forces and stress added, as found in a supercell of 64 atoms.", "Its harmonic force constants come from moving each atom by ±0.02 Å, in r²SCAN in a supercell of 216 atoms. HSE06's and PBEsol's are those, plus the method's own difference from r²SCAN in 64 atoms. Each supercell has one k-point, away from Γ, and a cutoff of 420 eV. The host's In has its d shell in the PAW core. The dipoles' long-range part has VASP's Born charges in PBEsol, and the electronic permittivity in r²SCAN from our DFT code. It's multiplied by 1.01 in HSE06 and 0.87 in PBEsol, as fitted to their distant force constants.", "Its third- and fourth-order constants were fitted to the forces in small, randomly shaken supercells, in r²SCAN and in PBEsol. HSE06 has no fit of its own. It takes r²SCAN's, with the third order multiplied by 1.04, the ratio of the two methods' cubic forces in one shaken supercell.", "The conductivity is the lattice's alone, with three-phonon, four-phonon and natural isotope scattering, and is a mean over directions unless one is named. Relaxation times were summed over a mesh of 29,791 wavevectors, except in the three lowest branches, which our own script summed over 6,000 distinct ones that crowd towards Γ. There the three- and four-phonon rates are interpolated, with the three-phonon ones near Γ calculated on meshes two and four times as fine. For longer waves than were calculated, both are taken to fall as the square of the frequency. What the full solution of the Boltzmann equation adds to the relaxation times' result was taken from a mesh of 9,261 wavevectors, and the tunnelling between branches was added."], "known_error": "This method missed our pass mark against measurements at 300 K. For 11 impurities that give few free carriers, r²SCAN's added thermal resistivity is typically off by a factor of 1.6, either way, where the mark was 1.5. The worst three are off by 2.5 to 3, and the conductivity itself typically by 22%. Of 21 pairs of their samples that differ clearly, 15 are in the right order. A twelfth impurity gave no result. It's much worse for dopants that give free carriers. For five in Si, 3C-SiC and GaN, the measured added resistivity is typically four times r²SCAN's, and can be far more, probably because the carriers' own scattering is left out. So these values aren't those of a crystal with that many free carriers. The change in the force constants is cut off beyond the nearest atoms, in every method alike. Against r²SCAN's own forces for a frozen sound wave, on ten dopants, that put the bonds' part of the scattering off by about 10% in the middle of the acoustic band, and by a typical factor of 1.5 (2.7 at worst) at the lowest frequencies tested, either way. Against published calculations of 12 defects, r²SCAN's added resistivity is within 40% for nine. For three shallow dopants it's about two to four times smaller than theirs, which we haven't explained."}, "results": {"r²SCAN": {"mean_conductivity_at_300_K_without_free_carriers_W_per_m_K": {"pure": 63.4, "1e17 per cm³": 62.9, "1e18 per cm³": 59.2, "1e19 per cm³": 42.3, "1e20 per cm³": 17.8, "1e21 per cm³": 5.46}, "defects_per_cm3_that_lower_it_by": {"a tenth": 1.7e+18, "half": 2.5e+19}, "with_1e20_defects_per_cm3": {"fall_at_300_K_percent": 72, "added_thermal_resistivity_at_300_K_m_K_per_kW": 41, "conductivity_at_300_K_with_part_of_the_scattering_W_per_m_K": {"the change of mass alone": 54.7, "the change of the bonds alone": 18.0}, "other_conductivities_W_per_m_K": {"at 200 K": {"pure": 114, "with_defects": 22.9}, "at 400 K": {"pure": 41.8, "with_defects": 14.7}, "at 600 K": {"pure": 23.1, "with_defects": 10.8}, "with boundaries that limit free paths to 20 nm, at 300 K": {"pure": 5.05, "with_defects": 3.59}, "with boundaries that limit free paths to 100 nm, at 300 K": {"pure": 14.2, "with_defects": 7.44}, "with boundaries that limit free paths to 1000 nm, at 300 K": {"pure": 36.9, "with_defects": 12.3}}, "below_which_half_of_the_heat_is_carried_by_relaxation_times_at_300_K": {"frequency_THz": {"pure": 1.5}, "free_path_nm": {"pure": 620}}, "mean_scattering_rates_of_phonons_at_300_K_per_ns": {"0.5 THz": {"by_the_defects": 2.4, "by_their_mass_alone": 0.0021, "by_their_bonds_alone": 1.9, "in_the_pure_crystal": 1.2}, "1 THz": {"by_the_defects": 14, "by_their_mass_alone": 0.052, "by_their_bonds_alone": 18, "in_the_pure_crystal": 5.0}, "1.5 THz": {"by_the_defects": 61, "by_their_mass_alone": 0.79, "by_their_bonds_alone": 60, "in_the_pure_crystal": 5.9}, "2 THz": {"by_the_defects": 70, "by_their_mass_alone": 4.4, "by_their_bonds_alone": 70, "in_the_pure_crystal": 20}}}, "lowest_resonance": {"frequency_THz": 0.7}, "the_guest's_neighbours": [{"to": "4 P", "distance_Å": 2.97, "stretching_constant_eV_per_Å2": 4.8}], "In's_neighbours_in_the_pure_crystal": [{"to": "4 P", "distance_Å": 2.58, "stretching_constant_eV_per_Å2": 5.6}], "principal_stiffnesses_against_moving_that_atom_alone_eV_per_Å2": {"Ba": [6.5, 6.7, 6.7], "In in the pure crystal": [9.1, 9.1, 9.1]}}, "HSE06": {"no_result": "In r²SCAN the defect relaxed to different structures in the two supercells, with an atom 0.50 Å apart, so the small supercell's force constants in HSE06 can't be corrected for its size."}, "PBEsol": {"no_result": "In r²SCAN the defect relaxed to different structures in the two supercells, with an atom 0.50 Å apart, so the small supercell's force constants in PBEsol can't be corrected for its size."}}, "agreement": "Fewer than two methods gave a result, so there's nothing to compare.", "structure": {"host": {"cell_in_Å": {"r²SCAN": {"a": 5.947}, "HSE06": {"a": 5.922}, "PBEsol": {"a": 5.932}}, "sites_in_r²SCAN": [["In", "4a", 0.0, 0.0, 0.0], ["P", "4c", 0.25, 0.25, 0.25]], "starting_structure": "a measured one from the Crystallography Open Database"}, "the_guest's_place_in_r²SCAN_as_fractions_of_the_cell": [0.001, 0.001, 0.999], "nearby_atoms_in_r²SCAN_in_Å_from_the_guest_with_x_along_a_and_y_in_the_plane_of_a_and_b": [["Ba", 0.0, 0.0, 0.0], ["P", 1.71, 1.71, 1.72], ["P", -1.72, -1.72, 1.72], ["P", -1.72, 1.71, -1.71], ["P", 1.71, -1.72, -1.71], ["In", 3.03, 3.03, 0.04], ["In", -0.04, 3.03, -3.03], ["In", 3.03, -0.04, -3.03], ["In", -3.04, -3.04, 0.04], ["In", -3.05, 0.02, -3.03], ["In", 3.03, 0.02, 3.05], ["In", -0.04, -3.04, 3.04], ["In", 3.03, -3.05, -0.02], ["In", 0.02, -3.05, -3.03], ["In", -3.05, 3.03, -0.02], ["In", -3.04, -0.04, 3.04], ["In", 0.02, 3.03, 3.05]]}, "notes": {"on all the methods": ["These values are for this defect alone, spread at random, with no clusters or precipitates. The higher concentrations may be far more than the crystal can dissolve.", "A charged defect comes with free carriers or with other defects that balance its charge, and their own scattering is left out, as is any heat that carriers conduct. For a shallow dopant, the free carriers can scatter more than the dopant does.", "The charge's pull on the ions is included only within the supercell. In 16 tests in r²SCAN, carrying it on to 11 Å by Coulomb's law typically raised the added resistivity by about 10% (from −4 to +21%), so it's probably a little low here, unless other charges screen that pull. The rates at the lowest frequencies typically rose by half, and at most nearly threefold, while some others fell. In 56 more tests it moved the lowest resonance by over 10% in about a tenth, and at most by a factor of two.", "In r²SCAN the defect has less symmetry in the small supercell than in the large one. So where HSE06 and PBEsol split neighbours or stiffnesses that are alike in r²SCAN, that's probably their small supercell's doing.", "Spin–orbit coupling is left out.", "In r²SCAN, the added resistivity at 1e20 per cm³ changes by 2.6% without the finest mesh of wavevectors, by relaxation times.", "In the small supercell, one k-point leaves a force of up to 0.12 eV/Å in r²SCAN on the structure that was relaxed with several. So the defect feels its periodic images strongly there, and the other methods' differences from r²SCAN are less sure.", "The pure crystal's own force constants and scattering rates were calculated once beforehand, in 161 core-hours, which the runs below leave out.", "VASP prints its BRMIX warning once in a charged cell's first, rough run, since that starts from neutral atoms' density. That one is harmless."], "on r²SCAN": ["The guest is held so loosely that it would move by 0.25 Å (root mean square) along its softest direction at 300 K, against 0.10 Å in the pure crystal. Harmonic force constants describe that poorly, so these values are rough.", "So only the large supercell's force constants are used."]}, "run_times": ["r²SCAN relaxation in VASP, 7 runs (64 to 216 atoms): 87 to 1,551 s each on 32 vCPUs (AMD EPYC, Intel Xeon).", "r²SCAN relaxation in VASP, 2 runs (64 atoms): 76 to 80 s each on 16 vCPUs (AMD EPYC).", "r²SCAN force constants in VASP (64 atoms): 1,048 s on 16 vCPUs (AMD EPYC).", "the change in the force constants, and the supercell's stability, 5 runs: 1 to 2 s each on 4 vCPUs (AMD EPYC, Intel Xeon).", "r²SCAN force constants in VASP, 6 runs (216 atoms): 900 to 1,750 s each on 32 vCPUs (AMD EPYC, Intel Xeon).", "the T-matrix, and the Boltzmann equation in phono3py: 350 s on 16 vCPUs (AMD EPYC).", "the scattering's phase shifts, for any resonances: 88 s on 16 vCPUs (AMD EPYC).", "HSE06 relaxation in VASP, 3 runs (64 atoms): 228 to 1,645 s each on 16 vCPUs (AMD EPYC, Intel Xeon).", "HSE06 force constants in VASP, 2 runs (64 atoms): 2,234 to 2,539 s each on 16 vCPUs (Intel Xeon).", "PBEsol relaxation in VASP, 2 runs (64 atoms): 30 to 135 s each on 16 vCPUs (AMD EPYC, Intel Xeon).", "PBEsol force constants in VASP, 2 runs (64 atoms): 310 to 492 s each on 16 vCPUs (AMD EPYC, Intel Xeon).", "PBEsol relaxation in VASP, 2 runs (64 atoms): 191 to 269 s each on 32 vCPUs (Intel Xeon)."]}